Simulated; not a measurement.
{"formula": "InSb4Te7", "space_group": "P-3m1", "property": "phonon-limited electrical resistivity", "method": {"name": "An attempt at harmonic phonons and their coupling to the electrons by linear response in r²SCAN, without spin–orbit coupling, and then at the Boltzmann equation, whose result our own script scales to the converged plasma energy", "program": "dft"}, "notes": ["The second relaxation and the linear response have no dispersion forces."], "caution": "Some of these results are doubtful; see the notes after them.", "values": {"resistivity_300K_microohm_cm": null}, "structure": {"cell": {"a": 4.285, "c": 24.292}, "sites": [["In", "1a", 0, 0, 0], ["Sb", "2d", "1/3", "2/3", 0.1569], ["Sb", "2d", "1/3", "2/3", 0.4185], ["Te", "1b", 0, 0, 0.5], ["Te", "2c", 0, 0, 0.2271], ["Te", "2d", "1/3", "2/3", 0.6515], ["Te", "2d", "1/3", "2/3", 0.925]], "relaxed_in": "r²SCAN+rVV10", "starting_structure": "a calculated one from the Alexandria database"}, "ground_state": {"method": "r²SCAN+rVV10", "program": "dft", "energy_above_hull_meV_per_atom": 19, "magnetic_order": "none"}, "notes_on_the_results": {"notes": ["No value is given. It is a semimetal or a poor metal, with a plasma energy of 1.4 eV in r²SCAN, whose few carriers depend too much on the functional and the mesh.", "The run's numbers follow all the same. They may be far off.", "The DFT code relaxed the crystal again in r²SCAN, where its volume is 3.7% larger, its cell's proportions change by 2% and its atoms move by up to 0.12 Å. Linear response gave its harmonic phonons and their coupling to the electrons, on a mesh that stands for a supercell 13 Å wide. The electrons' smearing of 0.4 eV, with which the phonons were calculated, can hide a weak charge-density wave. For the sums over the Fermi surface, the phonons and their coupling were interpolated onto a much denser mesh.", "By the Boltzmann equation, phonons give a perfect crystal 724 μΩ cm at 300 K, as the inverse of its mean conductivity. It is 502 in the plane of a and b, and 6247 along c.", "Carriers, in r²SCAN: a plasma energy of 1.43 eV, 0.29 states per eV per atom at the Fermi level, and a root mean square speed of 0.30 × 10⁶ m/s. The plasma energy is a root mean square over directions. It is 1.71 in the plane of a and b, and 0.520 along c. The density of states is averaged over much less than 0.1 eV, and a mean over that range differs from it.", "Scattering: λ = 1.25, and λ_tr = 1.33 with each collision counted by how much it turns the current. Half of λ_tr comes from phonons under 6.5 meV. The lifetime, by Drude's formula, is 3.31 fs.", "In μΩ cm, the resistivity is 1207 λ_tr over the square of the plasma energy in eV, times 0.99 for how fully 300 K excites the phonons, and times 0.93 for the rest: the current favours the states that scatter least, and the bands change within kT of the Fermi level. With only the temperature and the phonons' excitation changed, as in Ziman's formula, it rises by 0.338% per K at 300 K, and falls to 170 μΩ cm at 77 K, where that formula errs high. Half of the resistivity at 77 K comes from phonons under 6.4 meV.", "The mean free path, weighted by the current, is 1.20 nm. That is so short that a real crystal's resistivity would begin to saturate, below this value. A square wire 8 nm wide along a, the best of three directions at right angles, would have 548 μΩ cm, if its walls scatter every electron diffusely. Wires in other directions may differ: in our two tests on cubic metals, they gave up to 7% more in NiAl, and about twice as much in ReO₃.", "By Drude's formula, the resistivity is scaled from the plasma energy on the Fermi surface's mesh to the converged one. The mean free path isn't scaled, and its change with the mesh isn't given. With an eighth of the points on the mesh for the Fermi surface, the resistivity comes out 6% higher, and changes by up to 7% along single directions, and the wire's differs by 5%. That is usually mostly the coarser mesh's own error, and no error bar. The density of states on the mesh for the Fermi surface is 4% above the converged one, so λ is probably about as much too high. The figure that is given for the states at the Fermi level is the converged one, and not the mesh's. The phonons' own mesh wasn't refined. The phonons were calculated directly at none of the wavevectors that would double the primitive cell, so an instability there could be missed. Correcting the interpolated phonons on a finer mesh of k-points moves λ by an estimated 51%, so it is rougher than usual."], "on_the_method": {"known_error": "In our tests it gave 0.35 to 1.6 times the measured resistivities of 37 compounds, and typically 0.85 times. Those runs had passed the checks that this one failed."}}, "run_times": {"this_property": ["r²SCAN single point (12 atoms, 27 k-points): 5 s on 4 vCPUs (Intel Xeon 6975P-C).", "r²SCAN relaxation (12 atoms, 144 k-points, 6 steps): 22 s on 4 vCPUs (AMD EPYC 9R45).", "r²SCAN relaxation (12 atoms, 288 k-points, 5 steps): 4 s on one H100 GPU.", "r²SCAN DFPT electron–phonon coupling with its ground state, Boltzmann resistivity and Eliashberg equations (12 atoms, 243 k-points, 9-point q-mesh, 4,608-point fine k- and q-mesh): 92 min on 60 vCPUs (Intel Xeon).", "Together these used 92 vCPU-hours and 4 s of an H100."]}}